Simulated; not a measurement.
{"formula": "Cu5NiS4", "space_group": "Pmmn", "property": "relaxed structure and formation energy", "method": {"name": "r²SCAN", "program": "dft", "known_error": "On magnetic metals in our tests, it missed measured formation enthalpies by 0.08 eV per atom and volumes by 2% on average. Its competing phases and elements may have used any of our builds. Put on one zero, their energies agreed within 0.13 meV per atom in nine of ten, but about one magnetic run in fifty ended in another state."}, "notes": ["A learned potential took the relaxation's first steps, and DFT finished it. No distortion of lower symmetry was looked for, except any that an order of spins or orbitals brings, so the crystal may be unstable against one.", "The hull is built from a list of measured and predicted phases of these elements, in the same method. Most of those were relaxed by a learned potential and then loosely by DFT, which in a few left the potential's cell as it was.", "In our tests the cohesive energies of 22 transition metals missed by 0.4 eV per atom on average, and a compound carries its elements' errors in proportion.", "The states at the Fermi level are averaged over about 0.1 eV.", "A label such as Cu1 counts that element's sites, in the structure's order.", "The formation energy is relative to fcc Cu, ferromagnetic fcc Ni and orthorhombic S₈.", "Our list of phases has no other structure of this formula, so none was compared.", "r²SCAN can give a metal moments that are too large, or that the real one lacks, and can choose the wrong order."], "structure": {"origin_choice": 2, "cell": {"a": 7.521, "b": 7.671, "c": 5.398}, "sites": [["Cu", "2a", 0.25, 0.25, 0.231], ["Cu", "8g", -0.0088, 0.0225, 0.7499], ["Ni", "2b", 0.25, 0.75, 0.7247], ["S", "4e", 0.25, 0.4929, 0.5146], ["S", "4f", 0.5125, 0.25, 0.0189]], "relaxed_in": "r²SCAN", "before_relaxation": {"source": "a calculated one from the Alexandria database", "space_group": "Pmmn", "origin_choice": 2, "cell": {"a": 7.555, "b": 7.595, "c": 5.48}, "sites": [["Cu", "2a", 0.25, 0.25, 0.2275], ["Cu", "8g", 0.0007, 0.0129, 0.7484], ["Ni", "2b", 0.25, 0.75, 0.7514], ["S", "4e", 0.25, 0.5073, 0.5013], ["S", "4f", 0.5095, 0.25, 0.0097]]}}, "values": {"formation_energy_eV_per_atom": -0.233, "energy_above_hull_meV_per_atom": 64, "cohesive_energy_eV_per_atom": 3.83, "band_gap_eV": 0.0, "states_at_fermi_level_per_eV_per_atom": 0.4, "unenhanced_sommerfeld_coefficient_mJ_per_K2_per_mol_of_atoms": 0.94, "density_g_per_cm3": 5.38, "volume_Å3_per_atom": 15.57, "magnetic_order": "antiferromagnetic", "kind_of_order_is_decided_in_this_method": true, "net_moment_μB_per_formula_unit": 0.0, "dimensions_of_bonding": 3, "is_polar": false, "nearest_neighbours_Å": {"Ni–S": 2.26, "Cu–S": 2.27}, "neighbours": {"Cu1": "4 S (2 at 2.28 and 2 at 2.41 Å) and 4 Cu at 2.77 Å [CuS₄ tetrahedron, angles 101 to 120°]", "Cu2": "4 S at 2.27 to 2.44 Å, 3 Cu (2 at 2.72 and 1 at 2.77 Å) and 1 Ni at 2.86 Å [CuS₄ tetrahedron, angles 100 to 117°]", "Ni": "4 S (2 at 2.26 and 2 at 2.28 Å) and 4 Cu at 2.86 Å [NiS₄ tetrahedron, angles 104 to 120°]", "S1": "1 Ni at 2.28 Å and 5 Cu (2 at 2.32, 2 at 2.33 and 1 at 2.41 Å)", "S2": "1 Ni at 2.26 Å and 5 Cu (2 at 2.27, 1 at 2.28 and 2 at 2.44 Å)"}, "lowest_mixture_of_other_formulas": [{"formula": "Cu3S2", "space_group": "P-42_1m", "share_of_atoms": 0.75, "formation_energy_eV_per_atom": -0.267, "structure_is_by_analogy": true}, {"formula": "NiS", "space_group": "P6_3/mmc", "share_of_atoms": 0.2, "formation_energy_eV_per_atom": -0.486}, {"formula": "Cu", "share_of_atoms": 0.05}], "energy_above_that_mixture_meV_per_atom": 64}, "notes_on_the_results": {"notes": ["Through its 4 S, Cu1 shares edges with 4 Cu, and corners with 8 Cu (Cu–S–Cu 108°) and 4 Ni. Through its 4 S, Cu2 shares edges with 3 Cu and 1 Ni, and corners with 10 Cu (Cu–S–Cu 100 to 174°) and 2 Ni. Through its 4 S, Ni shares edges with 4 Cu, and corners with 12 Cu."]}, "run_times": {"relaxation_and_ground_state": ["The learned potential PET-OMat, first guess at the structure, which DFT may not use (20 atoms): 9 s on 4 vCPUs (Intel Xeon).", "r²SCAN single point, 2 runs (20 atoms): 42 s (144 k-points, light settings) and 57 s (45 k-points, spin-polarised) on 4 vCPUs (Intel Xeon).", "r²SCAN single point, 10 runs (spin-polarised): from 23 s (20 atoms, 144 k-points, light settings) to 96 s (20 atoms, 280 k-points) on 16 vCPUs (Intel Xeon), summing to 9.5 min.", "r²SCAN relaxation, 2 runs (20 atoms, 128 k-points, spin-polarised): 38 s (6 steps) and 72 s (7 steps) on 16 vCPUs.", "r²SCAN single point with band energies (20 atoms, 280 k-points, bands at 145 k-points, spin-polarised): 2.8 min on 16 vCPUs (Intel Xeon).", "Together these used 3.9 vCPU-hours."]}}